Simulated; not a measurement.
{"what": "The passage of one Ag atom through monolayer h-BN with a single N vacancy.", "series": ["Metals through monolayer h-BN with a single N vacancy (the metal changes)", "Ag through openings in monolayer h-BN (the opening changes)"], "method": "Plane-wave PAW DFT in our DFT code, with a smooth cutoff about 510 eV, Gaussian smearing of 0.01 eV, a dipole correction and a search for lower electronic states at each minimum and top. Structures, and every value that names no other method, are from r²SCAN+rVV10 on Γ alone, at its own lattice constant. The values of HSE06+rVV10, rev-vdW-DF2, RPBE are single points at those structures, and not their own minima or saddles. HSE06's rVV10 has our DFT code's own fitted damping. RPBE has no dispersion. The periodic cell is neutral, with one guest, and the sheet free-standing, with no substrate, metal film or field. Energies are static, with no zero-point or thermal terms, and with collinear spin and no spin–orbit coupling.", "search": "The learned potential PET-MAD-S 1.6 proposed the structures: it dropped the atom on up to ten spots of each face (or of one, where they're alike) and put it at 16 random places in the sheet, all within 2.3 Å of the defect's middle, and relaxed 13 ways through, of which 3 had their minima relaxed in DFT. The minima and tops given here were then relaxed in r²SCAN+rVV10, with every atom free and the cell fixed, the tops by a climbing elastic band. The atom was also dropped into the widest channel in r²SCAN+rVV10 itself. The path is the lowest over all those hops, which may be joined through copies by symmetry. Hops that looked far lower than the highest weren't climbed. No path was tried on which the atom stays behind in place of one of the sheet's, so a lower route may exist.", "lab_check": "The barriers are unchecked, as we found no measured one for a metal's passage through a known opening. Against related measurements, mostly on supported sheets or bulk crystals, r²SCAN+rVV10 missed two of our marks. Taking a top under the free atom's energy plus 0.3 eV as passable, it gave 4 of 5 reported outcomes (3 of them inferred with DFT's help), but not the only one that was blocked, Au at bilayer silica. For K on graphene it gave a binding 46% (0.46 eV) stronger, and a height just over 7% lower, than those on graphite, against marks of 25% and 7%. It met our marks on 6 bond lengths in graphene's holes (1.2% off on average; 4 are EXAFS fits of N-doped carbon powders) and on adatoms' sites and magnetism (5 of 6 right, but not Co's site).", "known_errors": "The search can miss a lower path or minimum. A second one, with other random starts and twice the effort, moved 5 of 58 random cases' barriers by over 0.1 eV: one down by 0.4 eV (53%), and four up by 8 to 14%. Another learned potential led DFT to a barrier over 0.1 eV lower in 2 of 27 (by 4 to 5%), and to such a deeper minimum in 1 of 28 (by 7% of its binding). Cells about twice as large moved 10 barriers by 0.05 eV on average (1.5% of their mean, but 45% of the smallest), and their binding energies by up to 7%, though the cases that depend most on the k-mesh weren't among them. In 4 cases VASP, on the same structures, differed by up to 0.02 eV in the barrier (at most 8%) and up to 0.13 eV in the binding energy (29% of that one).", "definitions": "A minimum counts if the guest has pulled none of the sheet's atoms from its place and lies within 3.1 Å of the defect's axis, or else only where no other was found. A landing is the lowest such one that an atom dropped from that side relaxed into, which can lie within the sheet, or at which the proposed paths stopped at over 0.5 Å from the middle on that side, if the way from there has the same top. A barrier is the path's top over that landing, so it leaves out the energy to get away again afterwards. The binding energy is the free atom's and the empty sheet's, less that of the deepest minimum that counts, which needn't lie on the path. A height is over the sheet's middle plane, as that lies about the atom. The solid metal is fcc Ag.", "empty_sheet": {"cell": "B36N35", "unstrained_lattice_constant_A": 2.499, "faces_are_alike": false, "widest_straight_channel_radius_to_the_nuclei_A": 1.39, "buckling_A": 0.49, "cell_moment_muB": {"r²SCAN+rVV10": 1.0, "HSE06+rVV10": 1.0, "rev-vdW-DF2": 1.0, "RPBE": 1.0}, "highest_filled_and_lowest_empty_level_from_the_upper_vacuum_eV": {"r²SCAN+rVV10": [-3.67, -2.22], "HSE06+rVV10": [-3.92, -2.13]}, "about": "This is the lowest form that was found from starts near the plain cut. One whose atoms have hopped to other sites could be lower.", "largest_move_as_the_opening_relaxed_A": 0.35}, "free_atom_moment_muB": {"r²SCAN+rVV10": 1.0, "HSE06+rVV10": 1.0, "rev-vdW-DF2": 1.0, "RPBE": 1.0}, "energies": {"barrier_from_above_eV": {"r²SCAN+rVV10": 3.37, "HSE06+rVV10": 3.62, "rev-vdW-DF2": 3.52, "RPBE": 3.63}, "barrier_from_below_eV": {"r²SCAN+rVV10": 3.37, "HSE06+rVV10": 3.62, "rev-vdW-DF2": 3.52, "RPBE": 3.62}, "binding_energy_eV": {"r²SCAN+rVV10": 2.15, "HSE06+rVV10": 2.02, "rev-vdW-DF2": 2.14, "RPBE": 1.56}, "top_over_the_free_atom_eV": {"r²SCAN+rVV10": 1.21, "HSE06+rVV10": 1.6, "rev-vdW-DF2": 1.37, "RPBE": 2.07}, "deepest_minimum_over_the_solid_metal_eV": {"r²SCAN+rVV10": 1.01}, "top_over_the_solid_metal_eV": {"r²SCAN+rVV10": 4.38}, "deepest_minimum_over_an_adatom_on_the_perfect_sheet_eV": {"r²SCAN+rVV10": -1.86, "HSE06+rVV10": -1.84, "rev-vdW-DF2": -1.97, "RPBE": -1.78}, "top_over_an_adatom_on_the_perfect_sheet_eV": {"r²SCAN+rVV10": 1.51, "HSE06+rVV10": 1.78, "rev-vdW-DF2": 1.55, "RPBE": 1.84}}, "agreement": {"barrier_from_above": "The 4 functionals span 0.26 eV (8% of r²SCAN+rVV10's value), and agree on the sign.", "binding_energy": "The 4 functionals span 0.59 eV (27% of r²SCAN+rVV10's value), and agree on the sign.", "top_over_the_free_atom": "The 4 functionals span 0.86 eV (71% of r²SCAN+rVV10's value), and agree on the sign."}, "rates": {"about": "log₁₀ of the passages a second of an atom at the upper landing, by Arrhenius's law with an assumed, and not calculated, attempt frequency of 10¹³ per second. It leaves out getting away on the far side, and the atom's leaving by easier ways.", "at_100_C": {"r²SCAN+rVV10": -32.5, "HSE06+rVV10": -35.9, "rev-vdW-DF2": -34.5, "RPBE": -36.0, "spread_in_decades": 3.5}, "at_400_C": {"r²SCAN+rVV10": -12.2, "HSE06+rVV10": -14.1, "rev-vdW-DF2": -13.4, "RPBE": -14.2, "spread_in_decades": 1.9}}, "landing_from_above": {"height_A": 2.09, "nearest_neighbours_A": {"B": [2.13]}, "guest_hirshfeld_moment_muB": 0.0, "guest_bader_charge_e": -0.13, "largest_move_of_a_sheet_atom_A": 0.69, "cell_moment_muB": {"r²SCAN+rVV10": 0.0, "HSE06+rVV10": 0.0, "rev-vdW-DF2": 0.0, "RPBE": 0.0}, "highest_filled_and_lowest_empty_level_from_the_upper_vacuum_eV": {"r²SCAN+rVV10": [-4.53, -2.2], "HSE06+rVV10": [-4.76, -2.05]}}, "landing_from_below": {"height_A": -2.08, "nearest_neighbours_A": {"B": [2.13]}, "guest_hirshfeld_moment_muB": 0.0, "guest_bader_charge_e": -0.13, "largest_move_of_a_sheet_atom_A": 0.9, "cell_moment_muB": {"r²SCAN+rVV10": 0.0, "HSE06+rVV10": 0.0, "rev-vdW-DF2": 0.0, "RPBE": 0.0}, "highest_filled_and_lowest_empty_level_from_the_upper_vacuum_eV": {"r²SCAN+rVV10": [-4.6, -2.28], "HSE06+rVV10": [-4.88, -2.18]}}, "top_of_the_path": {"height_A": 1.21, "nearest_neighbours_A": {"B": [2.0, 2.08, 2.16]}, "guest_hirshfeld_moment_muB": 0.0, "guest_bader_charge_e": -0.01, "sheet_bonds_opened": ["B–N from 1.46 to 2.47 Å"], "largest_move_of_a_sheet_atom_A": 2.09, "cell_moment_muB": {"r²SCAN+rVV10": 0.0, "HSE06+rVV10": 0.0, "rev-vdW-DF2": 0.0, "RPBE": 0.0}, "highest_filled_and_lowest_empty_level_from_the_upper_vacuum_eV": {"r²SCAN+rVV10": [-5.19, -2.46], "HSE06+rVV10": [-5.69, -2.23]}, "energy_of_bending_the_sheet_alone_eV": 5.9}, "path": {"about": "From above to below, in r²SCAN+rVV10. Energies count from the landing from above, and the images' include the smearing's entropy.", "steps": [{"minimum_eV": 0.0, "height_A": 2.09, "nearest_neighbours_A": {"B": [2.13]}}, {"hop": "climbed", "top_eV": 3.37, "images_height_A": [2.09, 2.06, 1.61, 1.21, 0.4], "images_eV": [0.0, 0.12, 1.38, 3.37, 3.22], "images_cell_moment_muB": [0, 0, 0, 0, 0]}, {"minimum_eV": 3.22, "height_A": 0.4, "nearest_neighbours_A": {"B": [2.03, 2.04, 2.26], "N": [2.07, 2.32]}}, {"hop": "climbed", "top_eV": 3.33, "images_height_A": [0.4, 0.02, -0.59, -1.13, -1.47, -2.06, -2.08], "images_eV": [3.22, 3.23, 3.25, 3.33, 1.7, 0.02, 0.0], "images_cell_moment_muB": [0, 0, 0, 0, 0, 0, 0]}, {"minimum_eV": 0.0, "height_A": -2.08, "nearest_neighbours_A": {"B": [2.13]}}], "crosses_this_far_from_the_axis_A": 0.7, "higher_paths_tops_eV": [4.2, 4.2]}, "structures": {"about": "Cartesian positions in Å, from r²SCAN+rVV10, of the guest and of 24 of the sheet's atoms about its way.", "cell": [[14.996, 0.0, 0.0], [-7.498, 12.987, 0.0], [0.0, 0.0, 14.0]], "empty": ["B -1.09 0.70 0.12", "B -2.47 2.87 -0.01", "N -1.21 2.15 -0.03", "B 1.24 -3.60 -0.13", "B 0.00 -1.43 -0.35", "N 1.23 -2.14 -0.17", "B 1.09 0.70 0.12", "N 2.39 0.00 0.14", "B 0.00 2.91 -0.05", "N 1.21 2.15 -0.03", "N 0.00 4.34 -0.08", "B 2.47 -1.44 0.01", "N 3.73 -2.16 0.04", "B 3.68 0.71 0.12", "B 2.47 2.87 -0.01", "N 3.72 2.15 0.07", "N -3.73 -2.16 0.03", "B -3.68 0.71 0.12", "N -2.39 0.00 0.14", "N -3.72 2.15 0.07", "B -1.24 -3.60 -0.13", "N 0.00 -4.33 -0.15", "B -2.47 -1.44 0.00", "N -1.23 -2.14 -0.17"], "landing_from_above": ["Ag 0.03 0.02 2.21", "B -1.17 0.54 -0.07", "B -2.45 2.81 -0.08", "N -1.18 2.04 -0.06", "B 1.21 -3.52 -0.08", "B -0.11 -1.28 -0.06", "N 1.18 -2.04 -0.06", "B 1.37 0.79 0.75", "N 2.52 0.02 0.35", "B 0.02 2.84 0.10", "N 1.27 2.17 0.35", "N 0.01 4.29 0.02", "B 2.47 -1.40 0.10", "N 3.72 -2.14 0.01", "B 3.77 0.74 0.20", "B 2.52 2.89 0.20", "N 3.77 2.18 0.21", "N -3.78 -2.19 -0.05", "B -3.74 0.70 -0.05", "N -2.50 -0.04 -0.04", "N -3.72 2.14 -0.08", "B -1.26 -3.59 -0.05", "N -0.01 -4.29 -0.07", "B -2.55 -1.47 -0.05", "N -1.28 -2.14 -0.04"], "landing_from_below": ["Ag -0.03 0.02 -2.19", "B -1.37 0.80 -0.73", "B -2.52 2.89 -0.18", "N -1.27 2.17 -0.33", "B 1.26 -3.59 0.05", "B 0.12 -1.28 0.07", "N 1.28 -2.14 0.03", "B 1.17 0.54 0.06", "N 2.50 -0.04 0.02", "B -0.02 2.84 -0.08", "N 1.18 2.04 0.07", "N -0.01 4.29 0.01", "B 2.55 -1.47 0.03", "N 3.79 -2.19 0.03", "B 3.74 0.70 0.03", "B 2.45 2.81 0.08", "N 3.72 2.14 0.06", "N -3.72 -2.14 -0.01", "B -3.77 0.74 -0.20", "N -2.52 0.02 -0.34", "N -3.77 2.18 -0.20", "B -1.21 -3.52 0.09", "N 0.01 -4.29 0.08", "B -2.47 -1.40 -0.10", "N -1.18 -2.04 0.06"], "top_of_the_path": ["Ag 0.04 0.36 1.70", "B -1.40 0.78 0.26", "B -2.52 2.91 -0.13", "N -1.29 2.18 0.10", "B 1.24 -3.59 0.12", "B -0.04 -1.49 0.60", "N 1.25 -2.14 0.39", "B 2.02 0.31 1.95", "N 2.77 -0.13 0.90", "B 0.02 2.91 0.27", "N 1.19 2.25 0.64", "N -0.02 4.34 -0.01", "B 2.57 -1.50 0.43", "N 3.75 -2.17 0.00", "B 3.85 0.72 0.38", "B 2.43 2.88 0.41", "N 3.75 2.16 0.37", "N -3.76 -2.16 -0.10", "B -3.79 0.74 -0.20", "N -2.55 0.01 -0.01", "N -3.77 2.18 -0.23", "B -1.27 -3.60 0.11", "N -0.01 -4.31 0.08", "B -2.52 -1.44 0.07", "N -1.27 -2.16 0.27"]}, "run_times": ["relaxation with r²SCAN+rVV10 in our DFT code (2 atoms): 4 s on 8 vCPUs (AMD EPYC).", "starting structures, relaxed by the learned potential PET-MAD-S 1.6 (71 atoms): 65 s on 4 vCPUs (AMD EPYC).", "r²SCAN+rVV10 relaxations in our DFT code, with searches for lower electronic states, 23 runs (71 to 72 atoms): 62 to 227 s each on 16 vCPUs (AMD EPYC, Intel Xeon).", "a search for resting places and paths, by the learned potential PET-MAD-S 1.6 (72 atoms): 978 s on 8 vCPUs (AMD EPYC).", "r²SCAN+rVV10 climbing elastic band in our DFT code, with a search for lower electronic states at its top, 4 runs (72 atoms): 236 to 799 s each on 16 vCPUs (AMD EPYC, Intel Xeon).", "single points in our DFT code, with searches for lower electronic states, by r²SCAN+rVV10, rev-vdW-DF2, RPBE, 5 runs (1 to 72 atoms): 39 to 91 s each on 16 vCPUs (AMD EPYC).", "HSE06+rVV10 single point in our DFT code, started from r²SCAN+rVV10's, with searches for lower electronic states, 5 runs (1 to 72 atoms): 16 to 28 s each on one H200.", "single points in our DFT code, with searches for lower electronic states, by r²SCAN+rVV10 (71 atoms): 87 s on 16 vCPUs (Intel Xeon).", "r²SCAN+rVV10 relaxation of the solid metal in our DFT code (1 atoms): 7 s on 8 vCPUs (AMD EPYC)."]}